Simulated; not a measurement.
{"formula": "Ca2MnRh4P3", "space_group": "P-4m2", "property": "Bader charges", "method": {"name": "r²SCAN, with Bader's analysis of the density", "program": "our DFT code", "known_error": "In our tests on over 100 crystals, our DFT code's and VASP's mean charges of an element differed by 0.01 e in the median, and by about 0.3 e at most, in perchlorates, where our DFT code's match a calculation with all the electrons."}, "notes": ["Sites are numbered by element in the order of the structure's list, and are given only where an element's atoms differ by 0.05 e or more.", "A Bader charge is not an oxidation state: in a salt it's usually smaller, and in an alloy it also counts how the atoms share the space.", "Our own script averages the atoms' charges, and gives any maximum of the density on a bond between two like atoms of a non-metal or metalloid to those atoms.", "Electrons between the atoms, as in an electride, count as an atom's unless the density has a maximum there.", "The remaining notes are on the crystal's structure and ground state.", "r²SCAN can give a metal moments that are too large, or that the real one lacks, and can choose the wrong order."], "structure": {"cell": {"a": 4.043, "c": 9.888}, "sites": [["Ca", "2g", 0, 0.5, 0.2501], ["Mn", "1a", 0, 0, 0], ["Rh", "1c", 0.5, 0.5, 0.5], ["Rh", "1d", 0, 0, 0.5], ["Rh", "2g", 0, 0.5, 0.8638], ["P", "1b", 0.5, 0.5, 0], ["P", "2g", 0, 0.5, 0.6335]], "relaxed_in": "r²SCAN", "starting_structure": "a calculated one from the Alexandria database"}, "values": {"mean_charges_e": {"Ca": 1.4, "Mn": 0.73, "Rh": -0.53, "P": -0.47}, "charges_of_unlike_sites_e": {"Rh1": -0.26, "Rh2": -0.28, "Rh3": -0.8, "P1": -0.6, "P2": -0.4}, "mean_basin_volumes_Å3": {"Ca": 12.4, "Mn": 11.9, "Rh": 18.5, "P": 16.9}}, "ground_state": {"method": "r²SCAN", "program": "our DFT code", "energy_above_hull_meV_per_atom": 30, "magnetic_order": "antiferromagnetic"}, "run_times": {"this_property": ["Our DFT code, r²SCAN single point with Bader charges (20 atoms, 288 k-points, spin-polarised): 52 s on 16 vCPUs (AMD EPYC)."]}}